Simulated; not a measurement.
{"formula": "La4RhTe3", "space_group": "P2/c", "property": "electric field gradients and quadrupole couplings", "method": {"name": "r²SCAN+rVV10", "program": "dft", "known_error": "In our tests on 74 crystals, none a known magnet or with a U, 83 quadrupole couplings lay typically 10% from the measured ones, but small ones can be far off, and in four salts with nearly degenerate d orbitals Fe's Mössbauer splittings were mostly 1.6 to 3 times too large."}, "notes": ["The gradients are for atoms at rest. Vzz is the tensor's principal value of largest size. A coupling is the size of eQVzz/h, for the isotope's tabulated quadrupole moment Q (Stone, IAEA, INDC(NDS)-0833, 2021). A site's number counts its element's sites in the structure's order.", "Spin–orbit coupling is left out, which can move the gradients at and beside Te. In our tests it moved some heavy elements' by next to nothing, and Bi's in Bi₂Se₃ by over half.", "The gradients are those of the magnetic state, whose order, uneven filling of the orbitals or slight distortion can give a site a gradient or an asymmetry that the structure's symmetry forbids. Where it makes a site's atoms differ, the largest is given. An NQR line leaves out the hyperfine field of that order, which would split it."], "caution": "Some of these results are doubtful; see the notes after them.", "structure": {"cell": {"a": 7.963, "b": 9.107, "c": 7.618, "beta": 108.92}, "sites": [["La", "4g", 0.2114, 0.1124, 0.0163], ["La", "4g", 0.2351, 0.3509, 0.4809], ["Rh", "2e", 0, 0.125, 0.25], ["Te", "2e", 0, 0.6198, 0.25], ["Te", "2f", 0.5, 0.3827, 0.25], ["Te", "2f", 0.5, 0.8775, 0.25]], "relaxed_in": "r²SCAN+rVV10", "starting_structure": "a calculated one from the Alexandria database"}, "values": {"sites": {"La1": {"Vzz_1e21_V_per_m2": 4.51, "asymmetry": 0.51, "Vzz_axis": "towards a neighbouring Rh", "isotope": "139La", "quadrupole_coupling_size_MHz": 22.5, "highest_NQR_line_MHz": 4.68}, "La2": {"Vzz_1e21_V_per_m2": -1.12, "asymmetry": 0.69, "Vzz_axis": "at 56° to its shortest bond (to Rh)", "isotope": "139La", "quadrupole_coupling_size_MHz": 5.57, "highest_NQR_line_MHz": 1.13}, "Rh": {"Vzz_1e21_V_per_m2": 13.1, "asymmetry": 0.04}, "Te1": {"Vzz_1e21_V_per_m2": 1.29, "asymmetry": 0.01}, "Te2": {"Vzz_1e21_V_per_m2": -8.92, "asymmetry": 0.04}, "Te3": {"Vzz_1e21_V_per_m2": 8.37, "asymmetry": 0.14}}}, "ground_state": {"method": "r²SCAN+rVV10", "program": "dft", "energy_above_hull_meV_per_atom": 31, "magnetic_order": "ferromagnetic", "kind_of_order_is_decided_in_this_method": false}, "notes_on_the_results": {"notes": ["At Rh, Te1, Te2 and Te3, a coarser mesh of k-points may change the gradient by up to a quarter, or by 0.04 × 10²¹ V/m² where it is small.", "The remaining notes are on the crystal's structure and ground state.", "The magnetic order is undecided, since the lowest states are too close to rank with confidence. DFT often gives a metal weak moments that the real one lacks, so this one's may not be real."]}, "run_times": {"this_property": ["r²SCAN+rVV10 single point with electric field gradients, 2 runs (16 atoms, spin-polarised): 2.3 min (180 k-points) and 4.4 min (392 k-points) on 16 vCPUs (AMD EPYC)."]}}